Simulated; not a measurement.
{"formula": "GdSeF", "space_group": "P4/nmm", "property": "magnetic ordering temperature, exchange couplings and magnons", "method": {"name": "r²SCAN fit to collinear orders' energies, with a classical Monte Carlo", "program": "The DFT code and UppASD 6.0.2", "known_error": "Our tests had too few crystals with such spins to give its error."}, "notes": ["These values belong to the calculated collinear order, which may well not be the real one, and another order would have others.", "The couplings are from the energies of collinear orders, with the relaxed crystal held. 23 runs were made, in cells of up to 24 atoms. The k-meshes have 24 to 96 points.", "The model leaves out anisotropy, which can hold a collinear order against a small gain.", "The Curie–Weiss temperature is much rougher than an ordering temperature, and can have the wrong sign where couplings compete.", "A coupling's neighbours are the number of such pairs that an atom of its first site has, on average.", "With the same couplings, quantum spins S would have mean-field and Curie–Weiss temperatures (S + 1)/S times as large as these classical ones.", "The model leaves out the spins' dipolar energy, which matters where they order at a few kelvin.", "The remaining notes are on the crystal's structure and ground state.", "The gap in r²SCAN is typically 20 to 30% too narrow, by our tests.", "r²SCAN can choose the wrong magnetic order, or give one to a crystal that really has none."], "caution": "Some of these results are doubtful; see the notes after them.", "structure": {"origin_choice": 2, "cell": {"a": 3.933, "c": 7.102}, "sites": [["Gd", "2c", 0.25, 0.25, 0.2167], ["Se", "2c", 0.25, 0.25, 0.6458], ["F", "2a", 0.75, 0.25, 0]], "relaxed_in": "r²SCAN", "starting_structure": "a calculated one, made by putting other elements into a structure from the Materials Project or the Crystallography Open Database and relaxing it with the learned potential PET-OMat"}, "values": {"neel_temperature_K": null, "mean_field_temperature_K": null, "curie_weiss_temperature_K": -0.11, "model_keeps_the_order": false, "magnon_bandwidth_meV": null, "mean_spins_with_what_they_induce_μB": {"Gd": 7.0}, "chief_couplings": [{"pair": "Gd–Gd", "distance_Å": 3.93, "neighbours": 4, "spins": "half opposed", "J_meV": 0.06}, {"pair": "Gd–Gd", "distance_Å": 4.15, "neighbours": 4, "spins": "half opposed", "J_meV": 0.14}, {"pair": "Gd–Gd", "distance_Å": 4.89, "neighbours": 4, "spins": "half opposed", "J_meV": 0.34}, {"pair": "Gd–Gd", "distance_Å": 5.56, "neighbours": 4, "spins": "opposed", "J_meV": -0.51}, {"pair": "Gd–Gd", "distance_Å": 7.41, "neighbours": 8, "spins": "half opposed", "J_meV": -0.02}]}, "ground_state": {"method": "r²SCAN", "program": "dft", "energy_above_hull_meV_per_atom": 0, "magnetic_order": "antiferromagnetic"}, "notes_on_the_results": {"notes": ["They are fitted to E = −Σ J e·e over pairs of unit vectors, so a positive J favours parallel spins. There are 7 couplings, out to 7.4 Å, which take in those of longer bonds. Of the couplings, 2 are too small to tell from none, and taken as none. The model lacks a coupling between spins two steps apart along a row of neighbours, at 7.9 Å. The fit misses the energies by 0.03 meV per spin, where those energies span 2.8 meV per spin. So large a misfit could hide weak couplings that matter, so the results are rough.", "All of one atom's couplings add up to: Gd +2.04 meV. In such a sum each counts as positive where it favours this order. In the model, parallel spins lie 1.0 meV per spin above this order, with the structure held.", "Cooled in UppASD, the model ends in a spiral or canted state, 0.14 meV per spin below this order. That gain is 11.9% of the cooled state's energy. In that state the Gd–Gd pairs at 4.89 Å that are opposed in this order have a mean cosine of +0.29, and the Gd–Gd pairs at 4.89 Å that are parallel in this order have a mean cosine of +0.23.", "In a classical Monte Carlo (UppASD) the cooled state orders at 4.9 K, against 8.9 K in mean field. Since that state isn't the collinear order that was calculated, neither of its temperatures is given as a value.", "The remaining notes are on the crystal's structure and ground state.", "Learned potentials relaxed some other structures of this formula and put them higher, and DFT didn't calculate them, so one may still be lower."]}, "run_times": {"this_property": ["r²SCAN single point, 22 runs (spin-polarised): from 12 s (6 atoms, 96 k-points) to 55 s (24 atoms, 24 k-points) on 4 vCPUs (Intel Xeon), summing to 9.7 min.", "r²SCAN single point (24 atoms, 24 k-points, spin-polarised): 5 s on 16 vCPUs (AMD EPYC).", "UppASD, classical Heisenberg Monte Carlo temperature scan with the model's ground state (4 spins and 48 couplings per cell, supercells of some thousands of spins): 49 s on 16 vCPUs (AMD EPYC).", "Together these used 53 vCPU-minutes."]}}